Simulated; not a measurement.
{"formula": "HoTaO4", "space_group": "P2/c", "property": "orbital make-up of the electronic states", "method": {"name": "r²SCAN, with Löwdin's projections of the states", "program": "our DFT code", "known_error": "In our tests on 61 crystals, our DFT code and VASP agreed within 0.05 eV on a centre and 1 point on a share nine times in ten, but another choice of orbitals often changes a share by 10 to 60% of itself, and typically moves a centre by 0.1 eV, or by 0.3 for an early metal's d and 0.7 for a metal's p."}, "notes": ["Our DFT code projects the states on free atoms' orbitals, made orthogonal by Löwdin's method, and our own script averages over energy, so counts and shares are approximate.", "A shell's centre is the mean energy of the middle 80% of its filled states, over all its element's atoms, and its marks are the means around their 10% and 90% points. Its count includes its share of the bonds, so a formally empty shell has one too.", "What a shell has below the lowest energy that is counted, as in the 2s bands of N, O and F, is left out, so its count can be short.", "Energies are from the valence-band top, and states are counted down to −12 eV. A shell may have gaps between its marks, so its centre is a mean and needn't be a level. Weight in a distant band can pull a mark far out, and the centre too.", "The shares of the highest filled and the lowest empty state are means over any states that are degenerate with them. Those within 0.3 eV can differ, since a flatter band nearby can outweigh that state.", "The rest of the states lies in shells that aren't named, such as most elements' outer s, or in no orbital, as between the atoms. Most metals' empty p shells aren't projected on, so their neighbours' counts and shares take in part of that weight.", "The d shell of Ho is wide enough to take in part of the neighbours' states, so its weight in the filled states can be too high.", "These states are calculated without spin–orbit coupling, which would split Ta 5d.", "The remaining notes are on the crystal's structure and ground state.", "Ho is calculated as trivalent, with its 4f electrons held in the core, so their moment and levels are left out. Its PAW file is pslibrary's, regenerated with an added f projector that was set by agreement with VASP.", "The gap in r²SCAN is usually too narrow, but the 4f levels that are left out, above all Pr's and Tb's, can really lie inside a wide gap, and make the real one narrower still.", "The ground state's values with spin–orbit coupling are our DFT code's without it, plus the changes that VASP finds in r²SCAN, since our DFT code can't add it with our PAW files that hold 4f electrons in the core."], "values": {"filled_shells": {"Ho 5d": {"electrons_per_atom": 1.1, "centre_eV": -2.88, "lower_mark_eV": -4.5, "upper_mark_eV": -0.9}, "Ta 5d": {"electrons_per_atom": 2.3, "centre_eV": -3.53, "lower_mark_eV": -4.6, "upper_mark_eV": -1.6}, "O 2p": {"electrons_per_atom": 4.9, "centre_eV": -2.18, "lower_mark_eV": -4.3, "upper_mark_eV": -0.5}}, "shares_within_0.3_eV_of_the_valence_band_top_percent": {"O 2p": 96, "Ho 5d": 1, "Ta 5d": 1, "the rest": 2}, "shares_within_0.3_eV_of_the_conduction_band_bottom_percent": {"Ta 5d": 73, "O 2p": 13, "Ho 5d": 10, "the rest": 4}, "shares_of_the_highest_filled_state_percent": {"O 2p": 97, "Ho 5d": 1, "the rest": 2}, "shares_of_the_lowest_empty_state_percent": {"Ta 5d": 73, "Ho 5d": 15, "O 2p": 9, "the rest": 3}}, "structure": {"cell": {"a": 5.092, "b": 5.421, "c": 5.284, "beta": 96.42}, "sites": [["Ho", "2e", 0, 0.2347, 0.25], ["Ta", "2f", 0.5, 0.6968, 0.25], ["O", "4g", 0.2502, 0.0811, 0.5975], ["O", "4g", 0.2663, 0.4378, 0.9907]], "relaxed_in": "r²SCAN", "starting_structure": "a calculated one from the Materials Project"}, "ground_state": {"method": "r²SCAN", "program": "our DFT code", "energy_above_hull_meV_per_atom": 0, "magnetic_order_without_4f_moments": "none"}, "run_times": {"this_property": ["Our DFT code, r²SCAN single point with density of states (12 atoms, 5×5×5 k-mesh, 1,210-point k-mesh for the density of states): 26 s on 16 vCPUs (AMD EPYC)."]}}